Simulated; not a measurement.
{"formula": "CuFeIrS4", "space_group": "Imma", "property": "band gap", "method": {"name": "HSE06, without phonons or spin–orbit coupling", "program": "dft", "known_error": "In our tests HSE06 left no gap in two magnets that are measured to have one of about 1 eV or more."}, "notes": ["The calculation keeps the crystal's symmetry, so it could miss a gap that needs orbitals or charges to order, or atoms to pair.", "The remaining notes are on the crystal's structure and ground state.", "Without a U, r²SCAN can turn an insulating sulfide or selenide with moments into a metal, as r²SCAN did GaV₄S₈ in our tests, though most such metals had no gap in HSE06 either.", "r²SCAN can give a metal moments that are too large, or that the real one lacks, and can choose the wrong order."], "structure": {"cell": {"a": 6.739, "b": 7.034, "c": 9.733}, "sites": [["Cu", "4e", 0, 0.25, 0.6297], ["Fe", "4c", 0.25, 0.25, 0.25], ["Ir", "4a", 0, 0, 0], ["S", "8h", 0, 0.0207, 0.2422], ["S", "8i", 0.2331, 0.25, 0.0114]], "relaxed_in": "r²SCAN", "starting_structure": "a calculated one, made by putting other elements into a structure from the Materials Project or the Crystallography Open Database and relaxing it with the learned potential PET-OMat"}, "values": {"band_gap_eV": 0.0}, "ground_state": {"method": "r²SCAN", "program": "dft", "energy_above_hull_meV_per_atom": 57, "band_gap_eV": 0.0, "band_gap_with_spin_orbit_eV": 0.0, "magnetic_order": "antiferromagnetic"}, "notes_on_the_results": {"notes": ["The valence and conduction bands overlap, by at least 0.34 eV."]}, "run_times": {"this_property": ["HSE06 single point with band energies, 2 runs (28 atoms, 32 k-points, bands at 7 k-points, spin-polarised): 20 to 49 min each on 32 vCPUs (AMD EPYC).", "PBEsol+U single point, 6 runs (28 atoms, 8 k-points, spin-polarised): 19 to 37 s each on 4 vCPUs, summing to 2.8 min.", "PBEsol+U search for the lowest filling of the orbitals (28 atoms, 8 k-points, spin-polarised, light settings): 3.8 min on 4 vCPUs (AMD EPYC).", "Together these used 37 vCPU-hours."]}}